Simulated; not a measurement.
{"material": "V on CdTe(110)", "family": "semiconductors under one contact", "design": {"semiconductor": "CdTe", "face": "(110)", "contact": "V"}, "name": "V on CdTe(110)", "semiconductor": "CdTe", "semiconductor_face": "(110)", "contact": "V", "contact_structure": "bcc", "contact_space_group": "Im-3m", "spin": "none, so any magnetic order is left out", "terminating_element": null, "segregated_element": null, "method": "Periodic cells of alternating semiconductor and contact, each with two interfaces and its own orientation of the contact, which takes the strain. The learned potential PET-MAD chose each cell's endings and arrangement. Our DFT code then relaxed all but the semiconductor's middle in r²SCAN (PAW, 480 eV). A barrier joins r²SCAN's Fermi level to the bulk's HSE06 band edges through the electrostatic potential in that middle, with spin–orbit coupling in the valence edge. It and the interface energy are means of the cell's two interfaces. The interface energy is against the bulk semiconductor and the strained contact, whose strain energy is the learned potential's, at the chemical potentials given, and against the pure element for any added atoms. A relaxation has settled once its forces are under 0.12 eV/Å and the next step promises under 0.03 eV, or once they are under 0.35 eV/Å and two steps have gained under 0.03 eV.", "check_against_measurements": {"summary": "The calculated electron barriers were compared with 84 published values, for cleanly laid metals and a few silicides on 16 semiconductors, and their difference between two semiconductors under one contact was 0.42 eV off (root mean square), or 0.38 eV without two partly finished cases. Diamond, SiC, GaN and ZnO were then set aside, as their barriers had been 0.6 to 1.2 eV off in separate checks of changing the contact, and on the other eleven it was 0.30 eV off, against 0.58 eV for predicting none, with barriers that were 0.16 eV too low on average, and nearly 0.4 eV on ZnS, ZnTe and CdTe. The difference between two contacts on one III–V crystal was worse than predicting none, and so was that between two nitrides or other such compounds on Si or Ge. On Ge, counting a later comparison, six of the seven contacts that were calculated under 0.35 eV measure 0.49 to 0.60. The ordered alloys, InAs, GaSb, AlSb, AlP, BP, BAs, BeTe, CdSe, the polar faces of CdS, compound contacts on any of these but Si and Ge, hole barriers, interface energies and the effect of changing the face are unchecked.", "properties": {"electron barrier": {"bar": "missed, with an error in a change of 0.42 eV, against a bar of 0.40 and 1.50 for predicting no change, once two partly finished cases are counted", "least_change_taken_as_resolved": "0.45 eV"}}, "failed": {"a barrier's change between two contacts on one III–V crystal": "an error in a change of 0.22 eV, against a bar of 0.40 and 0.17 for predicting no change", "a barrier's change between two nitrides or other such compounds on Si or Ge": "an error in a change of 0.36 eV, against a bar of 0.40 and 0.26 for predicting no change"}}, "notes": ["every interface is clean and at 0 K; the search lets the outer 3 to 4 Å of each crystal mix, which for a reactive metal can take up most or all of the contact, as that may be only 11 Å thick", "the search is short and can miss the lowest arrangement, and the barriers have no image lowering or band bending", "the k-mesh is shifted to leave out the zone's centre, so states at a band's very edge aren't sampled; a negative barrier means that the Fermi level lies in the band, and its size is rough", "VASP supplied the band edges' small steps from the k-mesh to the true extrema, and the spin–orbit shift"], "caution": "Some of these results are doubtful; see the notes after them.", "electron_barrier_eV": -0.15, "hole_barrier_eV": 1.39, "hse06_band_gap_eV": 1.24, "interface_energy_J_per_m2": 0.77, "values_are": "means over the cells", "cells_without_a_result": 0, "barrier_standard_error_eV": 0.1, "barrier_standard_error_is": "from the difference between a cell's two interfaces", "chemical_potentials_against_the_elements_eV": {"Cd": -0.57, "Te": -0.57, "V": 0.0}, "cells": [{"contact_face": "(110)", "contact_strains_percent": [3.7, 3.7], "area_angstrom2": 60.9, "formula": "Cd17Te23V62", "electron_barrier_eV": -0.26, "hole_barrier_eV": 1.51, "interface_energy_J_per_m2": 0.66, "depth_of_the_deepest_atom_whose_bonding_differs_from_the_bulks_angstrom": 4.9, "k_mesh": [4, 4, 1], "largest_force_eV_per_angstrom": 0.055, "relaxation_settled": true, "thickest_mixed_layer_angstrom": 0.1, "contact_atoms": 62, "contact_atoms_over_3.6_angstrom_from_the_semiconductors": 41, "structure_from_the_learned_potential": {"lattice_angstrom": [[4.639, 6.561, 0.0], [-4.639, 6.561, 0.0], [-0.632, 2.716, 36.337]], "species": ["V", "V", "V", "V", "V", "V", "V", "V", "V", "V", "V", "V", "V", "V", "Te", "V", "V", "V", "Te", "Te", "Te", "Cd", "Cd", "Te", "Te", "Cd", "Cd", "Te", "Te", "Cd", "Cd", "Te", "Te", "Cd", "Cd", "Te", "Te", "Cd", "Cd", "Te", "Te", "Cd", "Cd", "Te", "Te", "Cd", "Cd", "Te", "Te", "Cd", "Cd", "Cd", "Te", "Te", "Te", "Te", "Te", "V", "V", "V", "V", "V", "V", "V", "V", "V", "V", "V", "V", "V", "V", "V", "V", "V", "V", "V", "V", "V", "V", "V", "V", "V", "V", "V", "V", "V", "V", "V", "V", "V", "V", "V", "V", "V", "V", "V", "V", "V", "V", "V", "V", "V"], "cartesian_positions_angstrom": [[3.64, 7.558, -14.106], [-2.421, 7.556, -14.1], [-0.971, 5.365, -14.033], [0.628, 3.18, -14.031], [2.142, 5.37, -14.017], [0.625, 11.908, -13.986], [0.596, 7.571, -13.964], [2.136, 9.728, -13.951], [-0.95, 9.721, -13.935], [3.694, 5.273, -12.097], [0.541, 5.413, -12.072], [-0.873, 3.318, -12.07], [2.08, 7.587, -12.015], [-1.007, 7.503, -12.002], [0.633, 1.013, -11.946], [-2.467, 5.216, -11.924], [2.126, 3.342, -11.877], [0.531, 9.658, -11.782], [2.134, 5.685, -9.992], [2.451, 9.275, -9.858], [-1.23, 8.858, -9.666], [0.543, 11.776, -9.623], [-0.917, 5.797, -9.613], [0.064, 11.475, -6.888], [-0.028, 4.932, -6.993], [-2.291, 9.895, -6.928], [-2.282, 3.278, -6.859], [-2.32, 8.201, -4.639], [2.32, 8.201, -4.639], [-4.639, 6.561, -4.639], [0.0, 6.561, -4.639], [0.0, 11.481, -2.32], [0.0, 4.92, -2.32], [-2.32, 9.841, -2.32], [-2.32, 3.28, -2.32], [-2.32, 8.201, 0.0], [2.32, 8.201, 0.0], [-4.639, 6.561, 0.0], [0.0, 6.561, 0.0], [0.0, 11.481, 2.32], [0.0, 4.92, 2.32], [-2.32, 9.841, 2.32], [-2.32, 3.28, 2.32], [-2.32, 8.201, 4.639], [2.32, 8.201, 4.639], [-4.639, 6.561, 4.639], [0.0, 6.561, 4.639], [0.003, 11.676, 7.006], [0.004, 5.01, 7.08], [-2.235, 10.11, 6.67], [-2.393, 3.554, 6.664], [-0.004, 5.527, 9.93], [-1.538, 8.842, 9.914], [1.53, 8.842, 9.913], [-0.004, 2.403, 10.007], [2.956, 5.681, 10.259], [-2.966, 5.68, 10.262], [-3.074, 8.061, 12.058], [3.067, 8.06, 12.057], [-0.003, 8.094, 12.08], [-1.547, 10.247, 12.234], [1.544, 10.247, 12.234], [-0.006, 12.426, 12.268], [0.0, 3.7, 12.339], [1.452, 5.885, 12.369], [-1.458, 5.886, 12.371], [-0.01, 1.512, 14.154], [-1.558, 8.087, 14.167], [1.538, 8.087, 14.168], [-0.01, 10.239, 14.218], [-1.563, 3.671, 14.23], [1.544, 3.671, 14.232], [-3.101, 5.891, 14.253], [3.082, 5.891, 14.253], [-0.009, 5.902, 14.316], [-1.576, 5.896, 16.261], [1.532, 10.246, 16.234], [-0.017, 8.085, 16.251], [-3.112, 8.069, 16.246], [-0.017, 12.453, 16.238], [-1.566, 10.246, 16.234], [-0.017, 3.676, 16.25], [3.079, 8.069, 16.243], [1.545, 5.896, 16.264], [-3.116, 5.891, 18.266], [-0.02, 10.263, 18.283], [-1.57, 8.072, 18.276], [-0.023, 1.511, 18.278], [3.079, 5.893, 18.268], [1.527, 3.696, 18.264], [-1.565, 3.694, 18.264], [1.533, 8.072, 18.278], [-0.021, 5.886, 18.261], [-0.024, 12.45, 20.316], [-1.54, 10.269, 20.278], [-3.134, 8.056, 20.314], [3.079, 8.063, 20.312], [1.524, 5.896, 20.303], [-0.02, 3.701, 20.281], [1.504, 10.274, 20.27], [-0.015, 8.078, 20.282], [-1.572, 5.893, 20.287]]}, "structure_relaxed_in_r2scan": {"lattice_angstrom": [[4.639, 6.561, 0.0], [-4.639, 6.561, 0.0], [-0.683, 2.699, 36.198]], "species": ["V", "V", "V", "V", "V", "V", "V", "V", "V", "V", "V", "V", "V", "V", "Te", "V", "V", "V", "Te", "Te", "Te", "Cd", "Cd", "Te", "Te", "Cd", "Cd", "Te", "Te", "Cd", "Cd", "Te", "Te", "Cd", "Cd", "Te", "Te", "Cd", "Cd", "Te", "Te", "Cd", "Cd", "Te", "Te", "Cd", "Cd", "Te", "Te", "Cd", "Cd", "Cd", "Te", "Te", "Te", "Te", "Te", "V", "V", "V", "V", "V", "V", "V", "V", "V", "V", "V", "V", "V", "V", "V", "V", "V", "V", "V", "V", "V", "V", "V", "V", "V", "V", "V", "V", "V", "V", "V", "V", "V", "V", "V", "V", "V", "V", "V", "V", "V", "V", "V", "V", "V"], "cartesian_positions_angstrom": [[3.644, 7.558, -14.052], [-2.389, 7.556, -14.057], [-0.943, 5.35, -14.016], [0.655, 3.196, -14.01], [2.147, 5.375, -14.0], [0.639, 11.891, -13.994], [0.592, 7.565, -13.933], [2.136, 9.728, -13.938], [-0.928, 9.738, -13.921], [3.721, 5.272, -12.113], [0.534, 5.391, -12.056], [-0.87, 3.331, -12.122], [1.977, 7.564, -11.994], [-0.972, 7.477, -11.992], [0.673, 1.027, -11.9], [-2.496, 5.162, -11.928], [2.174, 3.37, -11.862], [0.498, 9.687, -11.792], [2.142, 5.67, -9.995], [2.469, 9.303, -9.882], [-1.214, 8.859, -9.631], [0.526, 11.775, -9.619], [-0.958, 5.824, -9.616], [0.023, 11.477, -6.864], [-0.046, 4.934, -6.978], [-2.325, 9.88, -6.99], [-2.314, 3.299, -6.885], [-2.32, 8.201, -4.639], [2.32, 8.201, -4.639], [-4.639, 6.561, -4.639], [0.0, 6.561, -4.639], [0.0, 11.481, -2.32], [0.0, 4.92, -2.32], [-2.32, 9.841, -2.32], [-2.32, 3.28, -2.32], [-2.32, 8.201, 0.0], [2.32, 8.201, 0.0], [-4.639, 6.561, 0.0], [0.0, 6.561, 0.0], [0.0, 11.481, 2.32], [0.0, 4.92, 2.32], [-2.32, 9.841, 2.32], [-2.32, 3.28, 2.32], [-2.32, 8.201, 4.639], [2.32, 8.201, 4.639], [-4.639, 6.561, 4.639], [0.0, 6.561, 4.639], [-0.0, 11.686, 7.009], [0.001, 5.035, 7.069], [-2.254, 10.14, 6.669], [-2.384, 3.58, 6.668], [-0.002, 5.534, 9.989], [-1.544, 8.793, 9.956], [1.546, 8.801, 9.954], [0.001, 2.398, 10.088], [2.95, 5.659, 10.299], [-2.955, 5.66, 10.296], [-3.076, 8.069, 12.134], [3.074, 8.072, 12.132], [0.002, 8.116, 12.09], [-1.538, 10.242, 12.251], [1.547, 10.247, 12.254], [-0.0, 12.425, 12.315], [-0.005, 3.732, 12.383], [1.433, 5.902, 12.425], [-1.437, 5.904, 12.42], [-0.003, 1.501, 14.195], [-1.557, 8.077, 14.185], [1.553, 8.076, 14.188], [-0.003, 10.247, 14.236], [-1.561, 3.68, 14.252], [1.561, 3.682, 14.251], [-3.112, 5.897, 14.284], [3.11, 5.895, 14.285], [-0.005, 5.91, 14.35], [-1.558, 5.901, 16.248], [1.549, 10.241, 16.222], [-0.005, 8.089, 16.209], [-3.102, 8.078, 16.223], [-0.008, 12.446, 16.237], [-1.56, 10.242, 16.232], [-0.001, 3.673, 16.238], [3.089, 8.067, 16.231], [1.547, 5.892, 16.255], [-3.108, 5.89, 18.23], [-0.007, 10.254, 18.259], [-1.565, 8.06, 18.229], [-0.017, 1.512, 18.23], [3.073, 5.888, 18.244], [1.522, 3.69, 18.213], [-1.558, 3.696, 18.209], [1.527, 8.06, 18.232], [-0.017, 5.879, 18.228], [-0.034, 12.435, 20.222], [-1.553, 10.26, 20.204], [-3.154, 8.05, 20.194], [3.065, 8.06, 20.201], [1.494, 5.884, 20.213], [-0.038, 3.699, 20.202], [1.497, 10.267, 20.203], [-0.038, 8.065, 20.19], [-1.579, 5.873, 20.189]]}}, {"contact_face": "(110)", "contact_strains_percent": [3.7, 3.7], "area_angstrom2": 60.9, "formula": "Cd21Te26V62", "electron_barrier_eV": -0.12, "hole_barrier_eV": 1.36, "interface_energy_J_per_m2": 0.74, "rough_electron_barriers_at_the_semiconductors_upper_and_lower_faces_from_the_field_in_its_middle_eV": [-0.33, 0.09], "depth_of_the_deepest_atom_whose_bonding_differs_from_the_bulks_angstrom": 4.7, "k_mesh": [4, 4, 1], "largest_force_eV_per_angstrom": 0.056, "relaxation_settled": true, "thickest_mixed_layer_angstrom": 0.0, "contact_atoms": 62, "contact_atoms_over_3.6_angstrom_from_the_semiconductors": 41, "structure_from_the_learned_potential": {"lattice_angstrom": [[4.639, 6.561, 0.0], [-4.639, 6.561, 0.0], [-1.613, -2.275, 40.543]], "species": ["V", "V", "V", "V", "V", "V", "V", "V", "V", "V", "V", "V", "V", "V", "V", "V", "Te", "V", "Te", "Te", "Te", "Cd", "Te", "Te", "Cd", "Cd", "Te", "Te", "Cd", "Cd", "Te", "Te", "Cd", "Cd", "Te", "Te", "Cd", "Cd", "Te", "Te", "Cd", "Cd", "Te", "Te", "Cd", "Cd", "Te", "Te", "Cd", "Cd", "Cd", "Te", "Cd", "Te", "Cd", "Te", "Te", "Cd", "Cd", "Cd", "Te", "Te", "Te", "Te", "V", "V", "V", "V", "V", "V", "V", "V", "V", "V", "V", "V", "V", "V", "V", "V", "V", "V", "V", "V", "V", "V", "V", "V", "V", "V", "V", "V", "V", "V", "V", "V", "V", "V", "V", "V", "V", "V", "V", "V", "V", "V", "V", "V", "V"], "cartesian_positions_angstrom": [[3.689, 5.316, -13.985], [0.121, 8.818, -13.949], [-2.984, 4.525, -13.906], [-0.383, 3.763, -13.891], [1.128, 5.995, -13.885], [-1.421, 6.712, -13.865], [-2.461, 9.625, -13.857], [-4.012, 7.44, -13.84], [2.673, 8.136, -13.822], [2.307, 9.636, -11.995], [1.596, 4.611, -11.969], [-0.86, 5.17, -11.868], [-3.319, 6.058, -11.919], [3.207, 6.655, -11.831], [-2.051, 8.209, -11.785], [0.608, 7.292, -11.791], [-0.331, 10.412, -11.788], [0.053, 2.2, -11.762], [-1.434, 6.594, -9.788], [1.432, 3.202, -9.723], [2.275, 8.213, -9.72], [0.079, 12.995, -9.427], [0.03, 11.516, -7.031], [-0.009, 5.075, -6.961], [-2.392, 10.058, -6.734], [-2.219, 3.397, -6.834], [-2.32, 8.201, -4.639], [2.32, 8.201, -4.639], [-4.639, 6.561, -4.639], [0.0, 6.561, -4.639], [0.0, 11.481, -2.32], [0.0, 4.92, -2.32], [-2.32, 9.841, -2.32], [-2.32, 3.28, -2.32], [-2.32, 8.201, 0.0], [2.32, 8.201, 0.0], [-4.639, 6.561, 0.0], [0.0, 6.561, 0.0], [0.0, 11.481, 2.32], [0.0, 4.92, 2.32], [-2.32, 9.841, 2.32], [-2.32, 3.28, 2.32], [-2.32, 8.201, 4.639], [2.32, 8.201, 4.639], [-4.639, 6.561, 4.639], [0.0, 6.561, 4.639], [-0.015, 11.45, 6.958], [0.02, 4.94, 6.975], [-2.334, 9.835, 6.92], [-2.296, 3.3, 6.926], [0.076, 6.684, 9.18], [-2.366, 8.101, 9.206], [4.559, 6.524, 9.241], [2.372, 8.3, 9.349], [2.237, 3.322, 11.304], [-0.037, 11.381, 11.537], [0.091, 5.103, 11.554], [-2.182, 3.403, 11.66], [-0.7, 11.92, 14.228], [0.762, 5.81, 14.239], [3.325, 8.356, 14.23], [1.607, 2.777, 14.371], [0.108, 8.762, 14.468], [-2.3, 5.592, 14.595], [2.105, 9.639, 16.367], [-1.993, 7.965, 16.418], [3.067, 6.689, 16.483], [1.644, 4.444, 16.5], [0.038, 2.277, 16.564], [-0.559, 10.255, 16.572], [0.619, 7.336, 16.647], [-0.842, 5.152, 16.744], [-3.768, 5.886, 16.753], [2.612, 8.106, 18.498], [-2.531, 9.513, 18.501], [-3.048, 4.41, 18.533], [0.037, 8.817, 18.529], [-1.52, 6.636, 18.551], [3.612, 5.169, 18.574], [-0.461, 3.687, 18.564], [0.532, 0.814, 18.567], [1.103, 5.883, 18.599], [3.121, 6.634, 20.6], [1.601, 4.419, 20.595], [-0.481, 10.246, 20.582], [0.04, 2.244, 20.55], [-2.027, 8.08, 20.578], [0.555, 7.372, 20.584], [-3.583, 5.878, 20.577], [-0.991, 5.171, 20.584], [2.101, 9.534, 20.569], [-0.985, 11.722, 22.612], [-2.54, 9.53, 22.605], [0.038, 8.804, 22.594], [-4.083, 7.341, 22.594], [-1.514, 6.62, 22.594], [1.068, 5.896, 22.608], [-3.061, 4.434, 22.598], [-0.482, 3.703, 22.602], [2.617, 8.078, 22.615], [-0.465, 10.261, 24.646], [-2.022, 8.069, 24.609], [0.557, 7.35, 24.642], [-3.573, 5.896, 24.645], [-1.0, 5.146, 24.612], [1.579, 4.467, 24.604], [2.101, 9.539, 24.605], [0.039, 2.225, 24.623], [3.132, 6.611, 24.638]]}, "structure_relaxed_in_r2scan": {"lattice_angstrom": [[4.639, 6.561, 0.0], [-4.639, 6.561, 0.0], [-1.567, -2.274, 40.372]], "species": ["V", "V", "V", "V", "V", "V", "V", "V", "V", "V", "V", "V", "V", "V", "V", "V", "Te", "V", "Te", "Te", "Te", "Cd", "Te", "Te", "Cd", "Cd", "Te", "Te", "Cd", "Cd", "Te", "Te", "Cd", "Cd", "Te", "Te", "Cd", "Cd", "Te", "Te", "Cd", "Cd", "Te", "Te", "Cd", "Cd", "Te", "Te", "Cd", "Cd", "Cd", "Te", "Cd", "Te", "Cd", "Te", "Te", "Cd", "Cd", "Cd", "Te", "Te", "Te", "Te", "V", "V", "V", "V", "V", "V", "V", "V", "V", "V", "V", "V", "V", "V", "V", "V", "V", "V", "V", "V", "V", "V", "V", "V", "V", "V", "V", "V", "V", "V", "V", "V", "V", "V", "V", "V", "V", "V", "V", "V", "V", "V", "V", "V", "V"], "cartesian_positions_angstrom": [[3.674, 5.286, -13.976], [0.085, 8.788, -13.883], [-3.011, 4.509, -13.932], [-0.429, 3.736, -13.864], [1.107, 5.973, -13.864], [-1.457, 6.686, -13.846], [-2.493, 9.596, -13.827], [-4.047, 7.426, -13.829], [2.65, 8.093, -13.82], [2.256, 9.607, -12.051], [1.547, 4.584, -11.912], [-0.897, 5.112, -11.889], [-3.302, 6.058, -11.961], [3.204, 6.616, -11.848], [-2.125, 8.207, -11.802], [0.665, 7.137, -11.781], [-0.364, 10.431, -11.746], [-0.019, 2.164, -11.71], [-1.332, 6.612, -9.823], [1.417, 3.138, -9.671], [2.316, 8.255, -9.757], [0.183, 13.164, -9.456], [0.072, 11.564, -7.06], [0.021, 5.067, -6.93], [-2.335, 10.079, -6.75], [-2.198, 3.402, -6.868], [-2.32, 8.201, -4.639], [2.32, 8.201, -4.639], [-4.639, 6.561, -4.639], [0.0, 6.561, -4.639], [0.0, 11.481, -2.32], [0.0, 4.92, -2.32], [-2.32, 9.841, -2.32], [-2.32, 3.28, -2.32], [-2.32, 8.201, 0.0], [2.32, 8.201, 0.0], [-4.639, 6.561, 0.0], [0.0, 6.561, 0.0], [0.0, 11.481, 2.32], [0.0, 4.92, 2.32], [-2.32, 9.841, 2.32], [-2.32, 3.28, 2.32], [-2.32, 8.201, 4.639], [2.32, 8.201, 4.639], [-4.639, 6.561, 4.639], [0.0, 6.561, 4.639], [-0.01, 11.452, 6.952], [0.017, 4.937, 6.966], [-2.333, 9.82, 6.956], [-2.299, 3.272, 6.977], [0.092, 6.655, 9.213], [-2.365, 8.076, 9.215], [4.541, 6.495, 9.279], [2.376, 8.304, 9.39], [2.245, 3.34, 11.301], [-0.025, 11.359, 11.559], [0.108, 5.102, 11.576], [-2.167, 3.386, 11.795], [-0.716, 11.908, 14.286], [0.803, 5.828, 14.29], [3.327, 8.322, 14.268], [1.635, 2.82, 14.468], [0.105, 8.753, 14.556], [-2.298, 5.623, 14.599], [2.081, 9.652, 16.445], [-1.999, 7.952, 16.524], [3.042, 6.69, 16.558], [1.654, 4.476, 16.59], [-0.007, 2.292, 16.611], [-0.555, 10.287, 16.646], [0.576, 7.309, 16.715], [-0.865, 5.131, 16.733], [-3.765, 5.898, 16.753], [2.577, 8.119, 18.531], [-2.524, 9.512, 18.537], [-3.071, 4.435, 18.546], [0.024, 8.828, 18.57], [-1.518, 6.638, 18.573], [3.61, 5.178, 18.619], [-0.461, 3.689, 18.572], [0.507, 0.833, 18.58], [1.098, 5.88, 18.641], [3.122, 6.649, 20.585], [1.595, 4.428, 20.591], [-0.472, 10.252, 20.566], [0.015, 2.266, 20.539], [-2.042, 8.089, 20.558], [0.549, 7.364, 20.567], [-3.583, 5.893, 20.568], [-0.997, 5.174, 20.567], [2.095, 9.548, 20.544], [-0.977, 11.721, 22.562], [-2.547, 9.525, 22.531], [0.036, 8.802, 22.507], [-4.08, 7.343, 22.532], [-1.516, 6.629, 22.532], [1.084, 5.894, 22.567], [-3.071, 4.44, 22.54], [-0.496, 3.714, 22.544], [2.625, 8.076, 22.564], [-0.455, 10.239, 24.518], [-2.018, 8.049, 24.494], [0.567, 7.33, 24.509], [-3.565, 5.887, 24.533], [-1.004, 5.147, 24.508], [1.576, 4.459, 24.49], [2.113, 9.522, 24.486], [0.045, 2.212, 24.53], [3.155, 6.601, 24.528]]}}, {"contact_face": "(100)", "contact_strains_percent": [4.3, -1.6], "area_angstrom2": 91.3, "formula": "Cd30Te36V87", "electron_barrier_eV": -0.07, "hole_barrier_eV": 1.31, "interface_energy_J_per_m2": 0.9, "rough_electron_barriers_at_the_semiconductors_upper_and_lower_faces_from_the_field_in_its_middle_eV": [-0.29, 0.15], "k_mesh": [4, 2, 1], "largest_force_eV_per_angstrom": 0.071, "relaxation_settled": true, "thickest_mixed_layer_angstrom": 0.0, "contact_atoms": 87, "contact_atoms_over_3.6_angstrom_from_the_semiconductors": 51, "structure_from_the_learned_potential": {"lattice_angstrom": [[0.0, 6.561, 0.0], [-13.917, 0.0, 0.0], [0.036, -1.949, 37.732]], "species": ["V", "V", "V", "V", "V", "V", "V", "V", "V", "V", "V", "V", "V", "V", "V", "V", "V", "V", "V", "V", "V", "V", "V", "V", "V", "V", "V", "V", "V", "V", "Te", "Te", "Te", "Te", "Te", "Cd", "Te", "Cd", "Cd", "Cd", "Te", "Te", "Te", "Cd", "Cd", "Te", "Te", "Te", "Cd", "Cd", "Cd", "Te", "Te", "Te", "Cd", "Cd", "Cd", "Te", "Te", "Te", "Cd", "Cd", "Cd", "Te", "Te", "Te", "Cd", "Cd", "Cd", "Te", "Te", "Te", "Cd", "Cd", "Cd", "Te", "Te", "Te", "Cd", "Cd", "Cd", "Te", "Te", "Te", "Cd", "Cd", "Cd", "Cd", "Cd", "Te", "Te", "Cd", "Te", "Te", "Te", "Te", "V", "V", "V", "V", "V", "V", "V", "V", "V", "V", "V", "V", "V", "V", "V", "V", "V", "V", "V", "V", "V", "V", "V", "V", "V", "V", "V", "V", "V", "V", "V", "V", "V", "V", "V", "V", "V", "V", "V", "V", "V", "V", "V", "V", "V", "V", "V", "V", "V", "V", "V", "V", "V", "V", "V", "V", "V"], "cartesian_positions_angstrom": [[-3.24, 4.068, -17.149], [-12.989, 2.749, -17.064], [-0.456, 5.405, -17.072], [-7.478, 5.448, -17.06], [-6.06, 2.768, -17.072], [-1.886, 1.408, -17.069], [-8.846, 1.455, -17.02], [-10.219, 4.088, -17.015], [-4.652, 0.161, -17.054], [-11.592, 0.119, -16.979], [-5.352, 4.756, -15.714], [-1.159, 3.386, -15.638], [-8.118, 3.519, -15.613], [-2.575, 6.036, -15.608], [-13.706, 0.762, -15.556], [-10.872, 2.121, -15.517], [-4.046, 2.042, -15.592], [-12.235, 4.769, -15.53], [-6.747, 0.888, -15.536], [-9.497, 6.093, -15.476], [-3.253, 3.955, -14.436], [-12.95, 2.787, -14.345], [-0.463, 5.316, -14.22], [-1.976, 1.43, -14.163], [-7.324, 5.64, -14.12], [-8.712, 1.736, -14.113], [-11.544, 0.185, -14.038], [-6.164, 3.222, -14.086], [-10.027, 4.057, -14.013], [-4.814, -0.088, -14.028], [-4.138, 2.177, -12.681], [-13.753, 1.048, -12.594], [-2.582, 5.695, -12.622], [-12.391, 4.604, -12.522], [-9.325, 6.184, -12.422], [-10.731, 2.252, -11.962], [-5.949, 5.255, -11.806], [-7.904, 3.036, -11.785], [-1.054, 4.061, -10.329], [-0.064, 6.44, -9.316], [-11.664, 1.588, -9.332], [-7.076, 1.831, -9.303], [-2.33, 1.657, -9.308], [-4.795, 0.148, -9.336], [-9.271, 0.073, -9.188], [0.002, 4.879, -6.882], [-9.294, 4.907, -6.99], [-4.627, 4.992, -7.054], [-11.606, 3.252, -6.966], [-6.926, 3.343, -6.893], [-2.347, 3.246, -6.94], [-11.598, 1.64, -4.639], [-6.959, 1.64, -4.639], [-2.32, 1.64, -4.639], [-9.278, 0.0, -4.639], [-4.639, 0.0, -4.639], [0.0, 0.0, -4.639], [-9.278, 4.92, -2.32], [-4.639, 4.92, -2.32], [0.0, 4.92, -2.32], [-6.959, 3.28, -2.32], [-2.32, 3.28, -2.32], [-11.598, 3.28, -2.32], [-6.959, 1.64, 0.0], [-2.32, 1.64, 0.0], [-11.598, 1.64, 0.0], [-4.639, 0.0, 0.0], [0.0, 0.0, 0.0], [-9.278, 0.0, 0.0], [-4.639, 4.92, 2.32], [0.0, 4.92, 2.32], [-9.278, 4.92, 2.32], [-2.32, 3.28, 2.32], [-11.598, 3.28, 2.32], [-6.959, 3.28, 2.32], [-2.32, 1.64, 4.639], [-11.598, 1.64, 4.639], [-6.959, 1.64, 4.639], [0.0, 0.0, 4.639], [-9.278, 0.0, 4.639], [-4.639, 0.0, 4.639], [-0.053, 4.885, 6.939], [-9.298, 4.991, 7.0], [-4.563, 4.88, 6.948], [-11.632, 3.349, 6.858], [-6.919, 3.407, 6.819], [-2.267, 3.1, 7.073], [-9.376, 0.524, 8.857], [-4.828, 0.109, 9.072], [-2.292, 1.245, 9.318], [-7.006, 2.015, 9.354], [-13.466, 6.014, 9.455], [-11.587, 2.19, 9.55], [-4.667, 4.75, 11.519], [-8.848, 5.992, 11.572], [-0.466, 3.484, 11.614], [-11.826, 4.695, 11.709], [-1.587, 6.245, 11.761], [-3.256, 2.056, 11.806], [-12.844, 0.756, 11.816], [-5.985, 0.855, 11.831], [-7.519, 3.287, 11.854], [-10.289, 2.2, 11.952], [-3.869, 0.216, 13.14], [-5.382, 2.707, 13.161], [-10.963, 0.131, 13.19], [-1.156, 1.428, 13.2], [-9.588, 4.024, 13.202], [-8.095, 1.496, 13.205], [-2.54, 4.142, 13.198], [-6.74, 5.386, 13.226], [-13.625, 5.484, 13.263], [-12.257, 2.798, 13.268], [-3.247, 2.155, 14.642], [-1.856, 6.051, 14.657], [-11.602, 4.738, 14.689], [-6.032, 0.777, 14.662], [-7.421, 3.447, 14.676], [-4.636, 4.75, 14.652], [-0.467, 3.437, 14.698], [-8.834, 6.037, 14.7], [-12.968, 0.841, 14.74], [-10.19, 2.091, 14.744], [-6.712, 5.394, 16.162], [-5.327, 2.778, 16.176], [-3.942, 0.153, 16.163], [-9.5, 4.09, 16.218], [-8.107, 1.451, 16.212], [-13.683, 5.394, 16.219], [-12.305, 2.786, 16.226], [-10.875, 0.13, 16.22], [-2.558, 4.1, 16.144], [-1.154, 1.472, 16.191], [-8.805, 6.047, 17.705], [-7.414, 3.431, 17.672], [-6.024, 0.804, 17.653], [-11.578, 4.739, 17.72], [-10.189, 2.117, 17.699], [-1.851, 6.057, 17.664], [-0.45, 3.438, 17.69], [-12.97, 0.8, 17.708], [-4.631, 4.753, 17.656], [-3.24, 2.12, 17.644], [-10.874, 0.15, 19.193], [-9.499, 4.086, 19.195], [-8.108, 1.467, 19.162], [-13.664, 5.39, 19.166], [-12.259, 2.782, 19.183], [-3.94, 0.146, 19.129], [-2.535, 4.102, 19.12], [-1.135, 1.461, 19.125], [-6.718, 5.405, 19.16], [-5.335, 2.786, 19.106]]}, "structure_relaxed_in_r2scan": {"lattice_angstrom": [[0.0, 6.561, 0.0], [-13.917, 0.0, 0.0], [0.031, -1.8, 37.587]], "species": ["V", "V", "V", "V", "V", "V", "V", "V", "V", "V", "V", "V", "V", "V", "V", "V", "V", "V", "V", "V", "V", "V", "V", "V", "V", "V", "V", "V", "V", "V", "Te", "Te", "Te", "Te", "Te", "Cd", "Te", "Cd", "Cd", "Cd", "Te", "Te", "Te", "Cd", "Cd", "Te", "Te", "Te", "Cd", "Cd", "Cd", "Te", "Te", "Te", "Cd", "Cd", "Cd", "Te", "Te", "Te", "Cd", "Cd", "Cd", "Te", "Te", "Te", "Cd", "Cd", "Cd", "Te", "Te", "Te", "Cd", "Cd", "Cd", "Te", "Te", "Te", "Cd", "Cd", "Cd", "Te", "Te", "Te", "Cd", "Cd", "Cd", "Cd", "Cd", "Te", "Te", "Cd", "Te", "Te", "Te", "Te", "V", "V", "V", "V", "V", "V", "V", "V", "V", "V", "V", "V", "V", "V", "V", "V", "V", "V", "V", "V", "V", "V", "V", "V", "V", "V", "V", "V", "V", "V", "V", "V", "V", "V", "V", "V", "V", "V", "V", "V", "V", "V", "V", "V", "V", "V", "V", "V", "V", "V", "V", "V", "V", "V", "V", "V", "V"], "cartesian_positions_angstrom": [[-3.223, 4.024, -17.134], [-12.969, 2.724, -17.018], [-0.429, 5.393, -17.039], [-7.491, 5.369, -17.012], [-6.07, 2.685, -17.006], [-1.873, 1.385, -17.048], [-8.876, 1.389, -16.967], [-10.221, 4.034, -16.978], [-4.634, 0.133, -17.019], [-11.599, 0.084, -16.938], [-5.326, 4.752, -15.7], [-1.156, 3.385, -15.65], [-8.105, 3.534, -15.588], [-2.56, 6.016, -15.61], [-13.701, 0.794, -15.547], [-10.888, 2.124, -15.502], [-4.047, 2.032, -15.562], [-12.232, 4.762, -15.526], [-6.741, 0.888, -15.52], [-9.498, 6.115, -15.486], [-3.234, 3.962, -14.439], [-12.971, 2.827, -14.308], [-0.445, 5.328, -14.273], [-1.977, 1.41, -14.213], [-7.297, 5.747, -14.137], [-8.734, 1.772, -14.158], [-11.556, 0.185, -14.106], [-6.111, 3.307, -14.086], [-10.001, 4.141, -14.071], [-4.79, -0.104, -14.012], [-4.132, 2.177, -12.674], [-13.759, 1.067, -12.581], [-2.54, 5.679, -12.616], [-12.363, 4.641, -12.494], [-9.318, 6.239, -12.412], [-10.782, 2.243, -12.088], [-5.963, 5.253, -11.787], [-7.985, 3.11, -11.842], [-0.987, 3.99, -10.441], [-0.079, 6.383, -9.356], [-11.691, 1.601, -9.36], [-7.073, 1.845, -9.342], [-2.329, 1.642, -9.272], [-4.796, 0.144, -9.348], [-9.29, 0.14, -9.146], [0.005, 4.881, -6.862], [-9.307, 4.904, -6.978], [-4.643, 4.988, -7.036], [-11.623, 3.232, -7.01], [-6.94, 3.332, -6.935], [-2.342, 3.266, -6.962], [-11.598, 1.64, -4.639], [-6.959, 1.64, -4.639], [-2.32, 1.64, -4.639], [-9.278, 0.0, -4.639], [-4.639, 0.0, -4.639], [0.0, 0.0, -4.639], [-9.278, 4.92, -2.32], [-4.639, 4.92, -2.32], [0.0, 4.92, -2.32], [-6.959, 3.28, -2.32], [-2.32, 3.28, -2.32], [-11.598, 3.28, -2.32], [-6.959, 1.64, 0.0], [-2.32, 1.64, 0.0], [-11.598, 1.64, 0.0], [-4.639, 0.0, 0.0], [0.0, 0.0, 0.0], [-9.278, 0.0, 0.0], [-4.639, 4.92, 2.32], [0.0, 4.92, 2.32], [-9.278, 4.92, 2.32], [-2.32, 3.28, 2.32], [-11.598, 3.28, 2.32], [-6.959, 3.28, 2.32], [-2.32, 1.64, 4.639], [-11.598, 1.64, 4.639], [-6.959, 1.64, 4.639], [0.0, 0.0, 4.639], [-9.278, 0.0, 4.639], [-4.639, 0.0, 4.639], [-0.056, 4.901, 6.948], [-9.29, 4.994, 6.983], [-4.576, 4.94, 6.982], [-11.638, 3.363, 6.876], [-6.9, 3.415, 6.84], [-2.304, 3.131, 7.092], [-9.36, 0.557, 8.844], [-4.829, 0.158, 9.21], [-2.254, 1.228, 9.299], [-7.023, 2.079, 9.391], [-13.432, 6.032, 9.502], [-11.572, 2.199, 9.551], [-4.699, 4.694, 11.529], [-8.843, 5.986, 11.547], [-0.457, 3.451, 11.598], [-11.818, 4.715, 11.733], [-1.539, 6.3, 11.795], [-3.19, 1.987, 11.832], [-12.749, 0.727, 11.862], [-6.072, 0.826, 11.874], [-7.472, 3.268, 11.893], [-10.312, 2.236, 11.991], [-3.878, 0.21, 13.141], [-5.4, 2.663, 13.212], [-10.966, 0.128, 13.203], [-1.114, 1.404, 13.221], [-9.576, 4.024, 13.231], [-8.115, 1.496, 13.231], [-2.535, 4.132, 13.21], [-6.761, 5.363, 13.294], [-13.636, 5.438, 13.295], [-12.248, 2.785, 13.308], [-3.27, 2.119, 14.652], [-1.886, 6.006, 14.656], [-11.603, 4.72, 14.694], [-6.056, 0.772, 14.694], [-7.426, 3.443, 14.706], [-4.634, 4.741, 14.642], [-0.476, 3.393, 14.697], [-8.869, 6.036, 14.718], [-12.996, 0.796, 14.774], [-10.197, 2.084, 14.765], [-6.704, 5.386, 16.134], [-5.326, 2.765, 16.152], [-3.966, 0.132, 16.119], [-9.48, 4.068, 16.205], [-8.125, 1.439, 16.19], [-13.705, 5.339, 16.197], [-12.316, 2.732, 16.19], [-10.882, 0.087, 16.197], [-2.577, 4.078, 16.089], [-1.18, 1.425, 16.16], [-8.816, 6.009, 17.675], [-7.396, 3.41, 17.636], [-6.025, 0.794, 17.6], [-11.563, 4.706, 17.682], [-10.178, 2.093, 17.645], [-1.857, 6.042, 17.607], [-0.444, 3.428, 17.646], [-12.991, 0.775, 17.656], [-4.615, 4.763, 17.591], [-3.244, 2.124, 17.57], [-10.886, 0.178, 19.116], [-9.514, 4.102, 19.137], [-8.123, 1.453, 19.093], [-13.648, 5.445, 19.086], [-12.255, 2.815, 19.116], [-3.931, 0.181, 19.058], [-2.502, 4.168, 19.038], [-1.122, 1.537, 19.032], [-6.712, 5.424, 19.104], [-5.328, 2.833, 19.013]]}}], "notes_on_the_results": {"notes": ["in cells 1, 2 and 3 the two interfaces together are rich in the semiconductor's anions, as the search could choose among a face's endings and add atoms; a real contact with fewer to draw on could have another barrier", "the chemical potentials given are in the middle of the range that the two crystals allow; the search could add or remove atoms at those, as if from a reservoir, and the interface energy includes what that gained; had the two crystals been their only source, with pure elements left over, the same cells would give about 1.1 J/m², or less if those elements reacted in turn", "at electron barriers under 0.12 eV the Fermi level is inside r²SCAN's own conduction band, whose electrons may hold the barrier up", "the calculated gap is 0.2 to 0.4 eV narrower than the measured one"]}, "run_times": ["structure search with the learned potential PET-MAD, 4 runs (102 to 153 atoms): 467 to 779 s each on 16 vCPUs (AMD EPYC).", "r²SCAN relaxation in our DFT code, 3 runs (102 to 153 atoms): 155 to 292 s each on 16 vCPUs (AMD EPYC).", "r²SCAN single point in our DFT code (102 atoms): 442 s on 16 vCPUs (AMD EPYC).", "r²SCAN single point in our DFT code (109 atoms): 224 s on 16 vCPUs (AMD EPYC).", "r²SCAN single point in our DFT code (153 atoms): 162 s on 60 vCPUs (AMD EPYC)."]}